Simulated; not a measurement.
{"material": "amorphous SiO₂/largely crystalline HfO₂ with an oxide layer of 75% Hg and 25% Ta", "family": "dipole layers between amorphous silica and largely crystalline hafnia", "design": {"dopant": "Hg", "codopant": "Ta", "share": 25}, "added_cations_1e14_per_cm2": {"Hg": 5.44, "Ta": 1.81}, "method": "Learned potentials made this structure. NEP89 quenched the two films, and PET-MAD relaxed them, and then, with every mass set to 25 u, melted the middle of the stack at 5000 K, held it at 3200 K for 4.5 ps, cooled it to 1400 K in 9 ps and then to 100 K, and relaxed it. r²SCAN at 500 eV (PAW, Γ point, dipole correction) then relaxed it for up to 12 steps, towards 0.12 eV/Å. Atoms tagged 0 stayed where the potentials put them, and those tagged 2 moved as one body. The undoped stacks' and crystalline oxides' values were calculated beforehand in the DFT code, with the same PAW files. A threshold shift is the vacuum step of a blank, which is the same stack with a layer of HfO₂, less this stack's.", "check_against_measurements": "This method missed its check: for six elements, differences between mean shifts were 0.32 V off, where 0.25 was allowed and predicting no change gives 0.44. That supports a large change's direction, and not its size. The other quantities are unchecked. No measured shift was compared for Hg.", "limits": "There is no silicon channel, gate metal or fixed charge, and the layer was put at the interface by hand. The potentials have no explicit long-range electrostatics. PET-MAD's energies favour large dipoles more than r²SCAN's do, so it probably exaggerates differences between layers. The slab's free faces can set its gap. The melt's height is fixed by an assumed volume for each oxide, which the added thickness mostly repeats.", "note": "This is one small glass. Its step scatters from glass to glass by 0.6 to 1.2 V, depending on the layer, so only the mean of many is a prediction. A state's shares are as the DFT code divides it among the atoms, and another division would give other shares.", "zero_of_the_shifts": "The blank only adds HfO₂ to HfO₂, which should shift nothing, yet its vacuum step lies 0.26 ± 0.05 V from that of the stack with no layer, for an unknown cause. So the zero of these shifts is unsure by about that much, and those from the blank were mostly more negative than the measured ones.", "r2SCAN": {"vacuum_step_hafnia_less_silica_eV": -1.458, "slab_gap_eV": 1.238, "highest_filled_state_shares": {"O": 0.92, "Si": 0.0, "Hf": 0.04, "Hg": 0.03, "Ta": 0.0}, "lowest_empty_state_shares": {"O": 0.42, "Si": 0.0, "Hf": 0.04, "Hg": 0.54, "Ta": 0.0}, "threshold_shift_V": -0.062, "largest_force_left_eV_per_angstrom": 0.462, "dopants": {"Hg": {"effective_coordination_number": 2.52, "oxygen_bond_angstrom": 2.118, "share_of_its_oxygens_on_Si": 0.19, "share_of_its_oxygens_on_Hf": 0.81}, "Ta": {"effective_coordination_number": 5.75, "oxygen_bond_angstrom": 1.978, "share_of_its_oxygens_on_Si": 0.33, "share_of_its_oxygens_on_Hf": 0.58}}, "Si_O_Si_bridges": 43, "oxygens_on_one_Si": 10, "O_O_bonds": 0}, "structure_from_the_learned_potentials": {"cell_angstrom": [10.5, 10.5, 29.0], "elements": "O Si O Si O O O Si O O Si Si O O Si Si O Si O Si O O O O O O Si O O Si Si O Si O O O O O O O O O Si O Si Si Si Si O O O O O O O O Si Si O O O O Si Si O O Si O O O O Si O O Hf O Hf O O O O O O O Hf Hf O Hf O O O O O O O O O O O Hf O Hf O O O Hf Hf O Hf O Hf O O O O Hf O O O O O Hf Hf Hf O Hf O Hf O O O O O Hf Hf O Hf Hf Hf O Hf O Hf O Hg O O Hg Hg O Hg Hg O O O Ta O O O Ta O Hg O", "tags": "1001101011100111000101100011100111001000000110010111100010001011001111101211211111111112221221112222222121112221222121212221111122212112222111221111111111111111111", "positions_angstrom": [[5.22, 1.633, 12.132], [8.084, 5.656, 6.446], [2.458, 1.23, 7.642], [10.335, 4.348, 11.565], [4.172, 6.664, 9.886], [4.621, 7.228, 5.351], [0.891, 10.109, 13.226], [8.967, 0.831, 7.03], [2.682, 8.669, 11.526], [6.468, 9.169, 11.014], [2.663, 3.263, 11.206], [7.81, 8.662, 6.648], [7.625, 8.585, 8.281], [8.468, 6.785, 10.418], [3.142, 7.11, 11.083], [7.058, 9.452, 9.519], [8.011, 5.58, 8.074], [2.859, 3.557, 5.613], [8.404, 7.239, 6.119], [2.972, 6.954, 13.914], [5.014, 1.647, 7.089], [10.442, 8.221, 11.631], [9.809, 5.7, 12.362], [6.356, 9.006, 6.016], [0.539, 3.223, 7.811], [4.599, 8.04, 7.814], [5.608, 2.844, 11.112], [9.606, 4.443, 10.094], [6.249, 9.346, 13.73], [5.016, 5.669, 5.765], [3.93, 6.607, 8.241], [8.637, 9.76, 10.037], [1.217, 7.36, 9.041], [2.275, 2.748, 9.733], [9.648, 1.973, 6.082], [4.716, 5.544, 7.343], [9.897, 2.977, 12.298], [10.43, 6.488, 8.798], [6.643, 5.344, 5.681], [5.637, 10.237, 8.604], [2.336, 6.854, 7.998], [2.965, 3.714, 7.224], [6.07, 1.26, 8.236], [6.814, 3.7, 11.792], [1.291, 8.747, 12.426], [10.417, 3.417, 6.292], [4.815, 8.59, 6.285], [7.253, 9.259, 12.497], [9.85, 0.458, 8.325], [0.293, 0.382, 10.787], [9.88, 3.072, 17.601], [1.479, 4.315, 11.579], [1.712, 6.707, 10.447], [3.967, 4.629, 5.018], [7.546, 1.38, 7.589], [0.984, 8.976, 8.89], [3.945, 1.548, 13.172], [3.644, 0.997, 6.5], [3.87, 9.921, 6.07], [9.304, 4.615, 6.061], [4.215, 3.754, 11.046], [1.226, 3.705, 5.309], [9.078, 5.773, 9.301], [9.224, 7.133, 11.821], [8.76, 9.914, 6.242], [3.258, 1.998, 5.253], [10.228, 10.022, 9.552], [2.63, 2.066, 12.301], [5.975, 2.233, 9.598], [3.83, 0.007, 13.601], [8.295, 0.033, 12.599], [2.073, 2.758, 8.177], [8.113, 7.865, 12.728], [3.258, 9.002, 22.16], [5.112, 3.91, 18.53], [8.484, 7.637, 20.285], [1.505, 7.888, 22.446], [1.544, 7.668, 13.608], [1.417, 7.494, 20.28], [2.657, 5.933, 15.117], [3.093, 3.984, 19.088], [0.09, 5.218, 15.248], [6.99, 3.018, 18.357], [4.952, 5.448, 19.92], [3.378, 1.332, 19.641], [2.858, 5.866, 19.86], [5.074, 2.68, 20.339], [10.256, 10.475, 23.548], [8.505, 4.073, 23.974], [5.004, 4.072, 23.982], [0.994, 8.098, 16.363], [8.507, 1.267, 23.923], [1.508, 9.327, 23.972], [5.449, 7.94, 20.023], [8.507, 5.105, 19.686], [4.498, 4.252, 16.657], [10.255, 9.003, 22.159], [8.504, 9.325, 23.974], [5.005, 6.515, 23.925], [3.257, 5.222, 23.55], [10.253, 1.225, 21.964], [3.258, 10.472, 23.551], [1.503, 6.517, 23.917], [2.06, 1.71, 17.981], [1.502, 1.268, 23.921], [1.148, 3.317, 18.734], [10.123, 6.439, 19.832], [10.157, 5.994, 17.815], [6.756, 10.473, 23.551], [3.258, 3.753, 22.16], [8.504, 2.637, 22.448], [5.131, 8.479, 16.806], [6.752, 3.754, 22.161], [3.257, 1.226, 21.968], [5.006, 9.324, 23.978], [8.263, 4.39, 17.714], [6.75, 6.476, 21.969], [1.569, 2.198, 20.38], [6.753, 9.004, 22.158], [3.547, 0.229, 16.125], [10.255, 6.475, 21.964], [8.504, 7.888, 22.448], [6.754, 5.222, 23.552], [3.287, 2.427, 16.326], [1.017, 4.944, 20.04], [0.004, 3.258, 15.653], [3.197, 9.903, 18.921], [5.191, 9.392, 18.706], [1.508, 4.075, 23.974], [3.257, 6.476, 21.967], [5.009, 1.266, 23.927], [6.659, 5.649, 17.949], [8.507, 6.514, 23.918], [10.017, 0.973, 12.557], [6.806, 6.41, 19.869], [10.257, 3.751, 22.159], [5.006, 7.886, 22.449], [1.507, 2.637, 22.447], [10.257, 5.223, 23.547], [6.077, 0.386, 15.889], [6.715, 1.43, 19.759], [4.056, 7.959, 14.522], [5.005, 2.636, 22.451], [6.754, 1.228, 21.967], [4.671, 6.413, 16.548], [3.523, 6.37, 12.478], [8.227, 3.914, 15.657], [1.453, 10.142, 15.524], [1.078, 9.331, 18.575], [2.505, 6.439, 17.979], [7.848, 0.937, 15.317], [7.422, 3.837, 13.74], [4.142, 2.482, 14.472], [9.602, 1.591, 14.608], [5.059, 0.235, 20.21], [4.827, 9.689, 15.096], [4.538, 1.969, 17.993], [1.503, 1.953, 15.319], [1.67, 4.042, 16.813], [1.186, 6.202, 16.478], [6.97, 10.348, 18.613], [9.903, 0.461, 19.743], [8.526, 2.082, 20.351]]}, "structure_after_r2SCAN": {"cell_angstrom": [10.5, 10.5, 29.0], "elements": "O Si O Si O O O Si O O Si Si O O Si Si O Si O Si O O O O O O Si O O Si Si O Si O O O O O O O O O Si O Si Si Si Si O O O O O O O O Si Si O O O O Si Si O O Si O O O O Si O O Hf O Hf O O O O O O O Hf Hf O Hf O O O O O O O O O O O Hf O Hf O O O Hf Hf O Hf O Hf O O O O Hf O O O O O Hf Hf Hf O Hf O Hf O O O O O Hf Hf O Hf Hf Hf O Hf O Hf O Hg O O Hg Hg O Hg Hg O O O Ta O O O Ta O Hg O", "tags": "1001101011100111000101100011100111001000000110010111100010001011001111101211211111111112221221112222222121112221222121212221111122212112222111221111111111111111111", "positions_angstrom": [[5.246, 1.458, 11.979], [8.084, 5.656, 6.446], [2.458, 1.23, 7.642], [10.338, 4.299, 11.606], [4.211, 6.613, 9.863], [4.621, 7.228, 5.351], [0.841, 9.959, 13.136], [8.967, 0.831, 7.03], [2.703, 8.558, 11.493], [6.45, 9.108, 10.973], [2.666, 3.176, 11.21], [7.81, 8.662, 6.648], [7.625, 8.585, 8.281], [8.444, 6.71, 10.416], [3.154, 7.008, 11.028], [7.042, 9.456, 9.491], [8.011, 5.58, 8.074], [2.859, 3.557, 5.613], [8.404, 7.239, 6.119], [2.971, 6.766, 13.799], [5.014, 1.647, 7.089], [10.448, 8.124, 11.546], [9.808, 5.659, 12.38], [6.356, 9.006, 6.016], [0.539, 3.223, 7.811], [4.599, 8.04, 7.814], [5.613, 2.767, 11.078], [9.633, 4.403, 10.12], [6.312, 9.353, 13.68], [5.016, 5.669, 5.765], [3.93, 6.607, 8.241], [8.623, 9.748, 10.03], [1.217, 7.354, 9.032], [2.236, 2.696, 9.742], [9.648, 1.973, 6.082], [4.716, 5.544, 7.343], [9.895, 2.944, 12.418], [10.43, 6.488, 8.798], [6.643, 5.344, 5.681], [5.637, 10.237, 8.604], [2.336, 6.854, 7.998], [2.965, 3.714, 7.224], [6.07, 1.26, 8.236], [6.801, 3.594, 11.809], [1.293, 8.598, 12.35], [10.417, 3.417, 6.292], [4.815, 8.59, 6.285], [7.281, 9.237, 12.405], [9.85, 0.458, 8.325], [0.279, 0.359, 10.78], [10.044, 2.698, 17.447], [1.479, 4.215, 11.627], [1.721, 6.62, 10.406], [3.967, 4.629, 5.018], [7.546, 1.38, 7.589], [0.984, 8.976, 8.89], [4.017, 1.347, 13.048], [3.644, 0.997, 6.5], [3.87, 9.921, 6.07], [9.304, 4.615, 6.061], [4.215, 3.659, 11.052], [1.226, 3.705, 5.309], [9.095, 5.729, 9.295], [9.213, 7.066, 11.797], [8.76, 9.914, 6.242], [3.258, 1.998, 5.253], [10.214, 10.006, 9.535], [2.68, 1.946, 12.277], [6.001, 2.247, 9.563], [3.851, -0.198, 13.469], [8.256, 0.046, 12.5], [2.073, 2.758, 8.177], [8.14, 7.863, 12.699], [3.464, 8.675, 22.013], [5.306, 3.639, 18.381], [8.735, 7.324, 20.146], [1.712, 7.561, 22.298], [1.554, 7.534, 13.552], [1.623, 7.159, 20.129], [2.713, 5.708, 14.97], [3.27, 3.624, 18.948], [0.156, 4.919, 15.094], [7.149, 2.691, 18.232], [5.113, 5.209, 19.765], [3.608, 1.076, 19.432], [3.022, 5.533, 19.744], [5.272, 2.383, 20.167], [10.463, 10.148, 23.401], [8.711, 3.745, 23.827], [5.21, 3.745, 23.834], [0.93, 7.698, 16.352], [8.714, 0.939, 23.776], [1.715, 8.999, 23.825], [5.942, 7.754, 19.423], [8.691, 4.791, 19.586], [4.637, 3.994, 16.506], [10.462, 8.675, 22.012], [8.711, 8.997, 23.827], [5.212, 6.188, 23.777], [3.464, 4.895, 23.403], [10.459, 0.898, 21.816], [3.464, 10.144, 23.404], [1.709, 6.189, 23.77], [2.153, 1.4, 17.811], [1.708, 0.941, 23.773], [1.294, 3.062, 18.567], [10.339, 6.11, 19.728], [10.301, 5.484, 17.722], [6.963, 10.146, 23.403], [3.465, 3.425, 22.012], [8.711, 2.31, 22.301], [5.084, 8.112, 16.59], [6.958, 3.426, 22.014], [3.464, 0.898, 21.821], [5.213, 8.996, 23.83], [8.469, 4.079, 17.639], [6.957, 6.149, 21.821], [1.724, 1.834, 20.194], [6.96, 8.677, 22.011], [3.588, -0.034, 16.003], [10.462, 6.147, 21.817], [8.711, 7.56, 22.301], [6.961, 4.894, 23.405], [3.388, 2.256, 16.161], [1.21, 4.582, 19.958], [0.051, 2.95, 15.478], [3.417, 9.607, 18.82], [5.717, 9.299, 18.234], [1.715, 3.747, 23.827], [3.464, 6.148, 21.819], [5.216, 0.939, 23.779], [6.843, 5.289, 17.812], [8.714, 6.186, 23.771], [9.99, 0.905, 12.532], [7.016, 6.125, 19.699], [10.463, 3.423, 22.012], [5.212, 7.558, 22.302], [1.714, 2.309, 22.3], [10.463, 4.895, 23.4], [6.177, -0.256, 16.216], [7.018, 1.188, 19.663], [4.086, 7.785, 14.322], [5.211, 2.308, 22.304], [6.961, 0.9, 21.819], [4.778, 6.089, 16.443], [3.512, 6.194, 12.378], [8.337, 3.608, 15.58], [1.624, 10.089, 15.128], [1.978, 8.768, 17.757], [2.617, 6.073, 17.846], [7.886, 0.529, 15.521], [7.441, 3.587, 13.733], [4.362, 2.184, 14.392], [9.6, 1.215, 14.668], [5.331, -0.036, 19.828], [4.859, 9.422, 14.945], [4.655, 1.731, 17.748], [1.644, 1.886, 14.999], [1.792, 3.772, 16.671], [1.272, 5.801, 16.339], [7.528, 10.155, 18.52], [10.451, 0.454, 19.638], [8.819, 1.888, 20.199]]}, "run_times": ["melt and quench of 2 cells with the learned potential PET-MAD, 64 runs (163 atoms): 2,090 to 4,747 s each on 4 vCPUs (AMD EPYC, Intel Xeon).", "r²SCAN relaxation, 121 runs (163 atoms): 178 to 1,068 s each on 16 vCPUs (AMD EPYC, Intel Xeon).", "HSE06 single point, 3 runs (163 atoms): 569 to 988 s each on 16 vCPUs (AMD EPYC, Intel Xeon)."]}